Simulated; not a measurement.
{"formula": "Ca12MgAg5", "space_group": "Immm", "property": "barrier to an atom's migration", "of": {"atom": "Ca", "mechanism": "interstitial", "path": "the easiest"}, "method": {"name": "a search for hops in the learned potential PET-MAD, which gave no path to be calculated in r²SCAN", "program": "UPET 0.3.1 and ASE 3.30", "known_error": "For self-interstitials in our tests, plain r²SCAN was within 0.06 eV of the measured barrier in four pure metals, and 0.8 eV above it in platinum."}, "notes": ["Every barrier, place, length and energy here, but the perfect crystal's, comes from structures that the learned potential relaxed and DFT didn't.", "Within one search, any second potential only recalculates the energies, with no atom moved, and its figures aren't given here."], "structure": {"cell": {"a": 9.967, "b": 10.224, "c": 11.36}, "sites": [["Ca", "8l", 0, 0.1918, 0.2662], ["Ca", "8m", 0.3045, 0, 0.1699], ["Ca", "8n", 0.2172, 0.3191, 0], ["Mg", "2a", 0, 0, 0], ["Ag", "2c", 0.5, 0.5, 0], ["Ag", "4h", 0, 0.3475, 0.5], ["Ag", "4j", 0.5, 0, 0.3753]], "relaxed_in": "r²SCAN", "starting_structure": "a calculated one from the Alexandria database"}, "values": {"barrier_eV": null}, "ground_state": {"method": "r²SCAN", "program": "dft", "energy_above_hull_meV_per_atom": 19, "magnetic_order": "none"}, "notes_on_the_results": {"notes": ["No barrier is given, since in the learned potential PET-MAD the extra Ca takes a site of Ag and pushes that atom out, which would then move on in its place.", "The search ran in the learned potential PET-MAD, in a supercell of 72 atoms that repeats every 14.3 Å, with the crystal's lattice held.", "The interstitial is at (0.50, 0.50, 0.02), with 3 Ag at 2.91 to 3.24 Å and 8 Ca at 3.56 to 3.78 Å (1 atom of Ag has moved 2.7 Å)."]}, "run_times": {"this_property": ["The learned potential PET-MAD, relaxations and nudged elastic bands for an interstitial's hops, then single points of the smaller cell in PET-OMat (73 atoms, minima and saddles relaxed again with 289 atoms): 3.0 min on 16 vCPUs (AMD EPYC)."]}}